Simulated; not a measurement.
{"formula": "FeRhIr2", "space_group": "I4/mmm", "property": "relaxed structure and formation energy", "method": {"name": "r²SCAN", "program": "dft", "known_error": "On magnetic metals in our tests, it missed measured formation enthalpies by 0.08 eV per atom and volumes by 2% on average. Its competing phases and elements may have used any of our builds. Put on one zero, their energies agreed within 0.13 meV per atom in nine of ten, but about one magnetic run in fifty ended in another state."}, "notes": ["A learned potential took the relaxation's first steps, and DFT finished it. No distortion of lower symmetry was looked for, except any that an order of spins or orbitals brings, so the crystal may be unstable against one.", "The values with spin–orbit coupling rest on a further run, with no atom moved and the spins started along c. All the others leave it out.", "The hull is built from a list of measured and predicted phases of these elements, in the same method. Most of those were relaxed by a learned potential and then loosely by DFT, which in a few left the potential's cell as it was.", "In our tests the cohesive energies of 22 transition metals missed by 0.4 eV per atom on average, and a compound carries its elements' errors in proportion.", "The states at the Fermi level are averaged over about 0.1 eV.", "The formation energy is relative to ferromagnetic bcc Fe, fcc Rh and fcc Ir.", "Our list of phases has no other structure of this formula, so none was compared.", "r²SCAN puts the magnetic metals Cr, Fe and Co too low in energy beside many of their compounds, so one that has been made can seem unstable, most of all where that element is among its competing phases. In our tests, the formation energies of CoSb, Co₂P, Zr₂Co, HfCo₂, FeGe, FeSi and Cr₃Si lay about 0.1 to 0.2 eV per atom above measured ones, but those of Pt's alloys with Cr or Fe (CrPt₃, FePt, FePt₃ and Fe₃Pt) lay about as far below.", "r²SCAN can give a metal moments that are too large, or that the real one lacks, and can choose the wrong order."], "values": {"formation_energy_eV_per_atom": -0.092, "energy_above_hull_meV_per_atom": 36, "cohesive_energy_eV_per_atom": 6.18, "band_gap_eV": 0.0, "states_at_fermi_level_per_eV_per_atom": 0.71, "unenhanced_sommerfeld_coefficient_mJ_per_K2_per_mol_of_atoms": 1.69, "density_g_per_cm3": 16.51, "volume_Å3_per_atom": 13.66, "magnetic_order": "ferromagnetic", "kind_of_order_is_decided_in_this_method": true, "net_moment_μB_per_formula_unit": 3.49, "formation_energy_with_spin_orbit_eV_per_atom": -0.098, "band_gap_with_spin_orbit_eV": 0.0, "states_at_fermi_level_with_spin_orbit_per_eV_per_atom": 0.72, "dimensions_of_bonding": 3, "is_polar": false, "nearest_neighbours_Å": {"Fe–Ir": 2.68, "Rh–Ir": 2.68}, "neighbours": {"Fe": "8 Ir at 2.68 Å and 4 Rh at 2.69 Å [cuboctahedron]", "Rh": "8 Ir at 2.68 Å and 4 Fe at 2.69 Å [cuboctahedron]", "Ir": "4 Fe at 2.68 Å, 4 Rh at 2.68 Å and 4 Ir at 2.69 Å [cuboctahedron]"}, "shortest_distances_of_other_pairs_Å": {"Fe–Fe": 3.81, "Rh–Rh": 3.81}, "lowest_mixture_of_other_formulas": [{"formula": "FeIr7", "space_group": "Fm-3m", "share_of_atoms": 0.444, "formation_energy_eV_per_atom": -0.071, "structure_is_from": "Alexandria"}, {"formula": "FeRh", "space_group": "Pm-3m", "share_of_atoms": 0.389, "formation_energy_eV_per_atom": -0.235, "structure_is_from": "the Materials Project"}, {"formula": "RhIr2", "space_group": "Immm", "share_of_atoms": 0.167, "formation_energy_eV_per_atom": -0.027, "structure_is_from": "Alexandria"}], "energy_above_that_mixture_meV_per_atom": 36}, "structure": {"cell": {"a": 3.807, "c": 7.54}, "sites": [["Fe", "2a", 0, 0, 0], ["Rh", "2b", 0, 0, 0.5], ["Ir", "4d", 0, 0.5, 0.25]], "relaxed_in": "r²SCAN", "before_relaxation": {"source": "a calculated one from the Alexandria database", "space_group": "I4/mmm", "cell": {"a": 3.827, "c": 7.587}, "sites": [["Fe", "2a", 0, 0, 0], ["Rh", "2b", 0, 0, 0.5], ["Ir", "4d", 0, 0.5, 0.25]]}}, "run_times": {"relaxation_and_ground_state": ["The learned potential PET-OMat, first guess at the structure, which DFT may not use (4 atoms): 7 s on 4 vCPUs (AMD EPYC).", "r²SCAN single point, 8 runs: from 7 s (4 atoms, 800 k-points, light settings) to 32 s (8 atoms, 432 k-points, spin-polarised, light settings) on 4 vCPUs (Intel Xeon), summing to 1.9 min.", "r²SCAN single point, 4 runs (spin-polarised): from 11 s (16 atoms, 256 k-points, light settings) to 45 s (8 atoms, 882 k-points) on 16 vCPUs, summing to 93 s.", "r²SCAN relaxation (4 atoms, 800 k-points, spin-polarised, 5 steps): 12 s on 4 vCPUs (AMD EPYC).", "r²SCAN relaxation, 4 runs (spin-polarised): from 12 s (4 atoms, 3,888 k-points, 4 steps) to 27 s (8 atoms, 882 k-points, 4 steps) on 16 vCPUs, summing to 79 s.", "r²SCAN single point with band energies (4 atoms, 3,888 k-points, bands at 301 k-points, spin-polarised): 11 s on 16 vCPUs (AMD EPYC).", "r²SCAN single point with density of states (4 atoms, 15×15×15 k-mesh, spin-polarised): 8 s on 16 vCPUs (AMD EPYC).", "r²SCAN+SOC single point with density of states (4 atoms, 15×15×15 k-mesh): 18 s on 16 vCPUs (AMD EPYC).", "Together these used 65 vCPU-minutes."]}}